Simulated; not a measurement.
{"material": "Cr(110) on N-ended Ti₃AlN(111) (antiperovskite structure)", "family": "metal films on conducting carbides and nitrides", "design": {"metal": "Cr(110)", "substrate": "Ti3AlN(111):N"}, "interface": "Cr(110) on N-ended Ti₃AlN(111) (antiperovskite structure)", "metal_structure": "bcc", "model": "A clean film on a clean face, at 0 K. It is strained to a common cell with at least six of its atoms to a layer, and never to a smaller one or a multiple of that, even where the two lattices match, so it usually meets the face at many different sites. The work of adhesion is the work to part them, or twice the metal's surface energy if that is less. The contact angle follows from it by the Young–Dupré equation.", "method": "r²SCAN+rVV10 with PAW at 450 eV, in our DFT code. The learned potential PET-MAD searched for the face's reconstruction and the film's placing, and DFT relaxed the lowest that it found, with the ceramic's lower half held and the film's outer layers rigid. There is no dipole correction. Each material's crystal and surface energy, and an insulator's band edges, were calculated once beforehand, and aren't among this design's timed runs.", "check_against_measurements": {"summary": "The work of adhesion was compared with published wetting, mostly read at second hand (Samsonov 1980, Xiao 1996, Nicholas 1998, Frage 2002, and others). Nearly all is of liquid drops, whose works were divided by 0.78, the median ratio of the liquids' measured tensions to the calculated surface energies. Only six pairs on these crystals were scored, too few for a verdict. Changes between Ag, Cu, Co and Ni on TiN were 0.89 J/m² off, against 1.68 for predicting none. The one change of substrate was 2.7 J/m² off, against a single doubtful angle for Co on ZrN, so the least change is supported only for a change of metal. On TiN and TiC, Ag, Cu, Co and Sn came out 0.5 to 1.2 J/m² too high. Pairs that reacted in the laboratory or were disputed were left out, though some are allowed here, such as Co on TiC. The angle was not scored, and the height is unchecked. Those six are all on the rock salt structure. Two that were found later, Cu on Mo₂C and Ag on Ti₂SnC, were missed by 0.1 and 0.2 J/m². The second was calculated to wet fully, so its value is just twice silver's surface energy. The other structures are unchecked, as are films of Sb, Bi and compounds.", "properties": {"work of adhesion": {"bar": "missed, with an error in a change of 1.30 J/m² where at most 0.45 was allowed, on 4 independent changes where 8 were needed", "least_change_taken_as_resolved": "1.5 J/m²"}}}, "warnings": ["This face's ending names its highest atoms, or an ionic crystal's highest cation, which needn't make up its whole outer plane.", "This method makes chromium far too magnetic, with 2.4 to 2.8 μB inside test films and a lattice constant of 2.945 Å in our DFT code, and 2.7 μB and 2.950 Å for the crystal in VASP, against a measured 0.62 μB and 2.884 Å (as quoted by Harris-Lee et al. 2021, arXiv:2103.02532). Held nonmagnetic, in cells of other strains, its surface energy was a quarter higher, and its work to part about 0.1 J/m² higher on three oxides and 1.0 higher on one nitride. So its values needn't be real chromium's.", "The pair was screened for reactions by a potential with no spin, which can miss this metal's."], "caution": "Some of these results are doubtful; see the notes after them.", "work_of_adhesion_J_per_m2": 4.12, "work_to_part_J_per_m2": 4.12, "work_to_part_before_sides_relax_J_per_m2": 4.96, "work_to_part_by_PET_MAD_J_per_m2": 4.75, "given_back_as_sides_relax_J_per_m2": {"film": 0.15, "ceramic": 0.69}, "contact_angle_degrees": 72, "metal_surface_energy_J_per_m2": 3.13, "ceramic_surface_energy_mean_of_both_faces_J_per_m2": 2.46, "first_layer_above_highest_ceramic_atom_angstrom": 1.2, "first_layer_to_nearest_ceramic_atom": {"Cr–Ti": {"least_angstrom": 2.59, "mean_angstrom": 2.76, "film_atoms": 20, "film_atoms_near_the_least": 20, "near_means_within_angstrom": 0.35}, "Cr–Al": {"least_angstrom": 2.59, "mean_angstrom": 3.14, "film_atoms": 20, "film_atoms_near_the_least": 8, "near_means_within_angstrom": 0.35}, "Cr–N": {"least_angstrom": 1.87, "mean_angstrom": 2.45, "film_atoms": 20, "film_atoms_near_the_least": 12, "near_means_within_angstrom": 0.35}}, "in_the_top_angstrom_of_a_cell_of_the_bare_face": "1 N, 3 Ti and 1 Al", "area_angstrom2": 116.7, "film_principal_strains": [-0.0145, -0.0344], "angle_as_laid_between_film_shortest_in_plane_bond_and_face_shortest_repeat_degrees": 5.8, "k_mesh": [4, 2, 1], "crystals": ["Ti₃AlN is indexed in Pm-3m, with a = 4.105 Å, as DFT relaxed it. It started from the Materials Project's entry mp-10675, which PET-MAD relaxed first."], "structure_relaxed_by_PET_MAD": {"cell_angstrom": [[5.805, 0.0, 0.0], [0.0, 20.109, 0.0], [0.0, 0.0, 26.666]], "elements": ["Ti", "Ti", "Ti", "Ti", "Ti", "Ti", "Ti", "Ti", "Ti", "Ti", "Ti", "Ti", "Al", "Al", "Al", "Al", "N", "N", "N", "N", "Ti", "Ti", "Ti", "Ti", "Ti", "Ti", "Ti", "Ti", "Ti", "Ti", "Ti", "Ti", "Al", "Al", "Al", "Al", "N", "N", "N", "N", "Ti", "Ti", "Ti", "Ti", "Ti", "Ti", "Ti", "Ti", "Ti", "Ti", "Ti", "Ti", "Al", "Al", "Al", "Al", "N", "N", "N", "N", "Ti", "Ti", "Ti", "Ti", "Ti", "Ti", "Ti", "Ti", "Ti", "Ti", "Ti", "Ti", "Al", "Al", "Al", "Al", "N", "N", "N", "N", "Cr", "Cr", "Cr", "Cr", "Cr", "Cr", "Cr", "Cr", "Cr", "Cr", "Cr", "Cr", "Cr", "Cr", "Cr", "Cr", "Cr", "Cr", "Cr", "Cr", "Cr", "Cr", "Cr", "Cr", "Cr", "Cr", "Cr", "Cr", "Cr", "Cr", "Cr", "Cr", "Cr", "Cr", "Cr", "Cr", "Cr", "Cr", "Cr", "Cr", "Cr", "Cr", "Cr", "Cr", "Cr", "Cr", "Cr", "Cr", "Cr", "Cr", "Cr", "Cr", "Cr", "Cr", "Cr", "Cr", "Cr", "Cr", "Cr", "Cr", "Cr", "Cr", "Cr", "Cr", "Cr", "Cr", "Cr", "Cr", "Cr", "Cr", "Cr", "Cr", "Cr", "Cr", "Cr", "Cr", "Cr", "Cr", "Cr", "Cr"], "positions_angstrom": [[5.802, 11.725, 5.724], [2.899, 16.752, 5.724], [5.802, 1.67, 5.724], [2.899, 6.698, 5.724], [1.448, 14.24, 5.719], [4.351, 19.267, 5.719], [1.448, 4.186, 5.719], [4.351, 9.213, 5.719], [4.349, 14.24, 5.721], [1.447, 19.267, 5.721], [4.349, 4.186, 5.721], [1.447, 9.213, 5.721], [2.9, 11.726, 5.5], [5.802, 16.753, 5.5], [2.9, 1.672, 5.5], [5.802, 6.699, 5.5], [5.803, 13.405, 6.836], [2.901, 18.432, 6.836], [5.803, 3.35, 6.836], [2.901, 8.377, 6.836], [2.902, 10.059, 8.025], [5.804, 15.086, 8.025], [2.902, 0.004, 8.025], [5.804, 5.032, 8.025], [4.348, 12.564, 8.024], [1.446, 17.591, 8.024], [4.348, 2.51, 8.024], [1.446, 7.537, 8.024], [1.455, 12.564, 8.024], [4.358, 17.591, 8.024], [1.455, 2.509, 8.024], [4.358, 7.536, 8.024], [5.804, 10.053, 7.974], [2.901, 15.08, 7.974], [5.804, 20.108, 7.974], [2.901, 5.026, 7.974], [2.902, 11.73, 9.207], [0.0, 16.757, 9.207], [2.902, 1.676, 9.207], [0.0, 6.703, 9.207], [2.829, 13.356, 10.437], [-0.103, 18.421, 10.439], [2.978, 3.3, 10.439], [0.104, 8.367, 10.438], [1.494, 10.885, 10.377], [4.218, 15.918, 10.327], [1.421, 0.811, 10.464], [4.512, 5.784, 10.409], [4.384, 10.87, 10.464], [1.294, 15.843, 10.408], [4.311, 0.83, 10.374], [1.588, 5.866, 10.324], [-0.064, 13.379, 10.404], [2.802, 18.427, 10.367], [0.069, 3.322, 10.405], [3.009, 8.374, 10.366], [6.003, 10.062, 11.645], [2.727, 15.045, 11.57], [5.607, 20.117, 11.644], [3.077, 4.99, 11.571], [6.055, 11.739, 12.864], [2.617, 16.75, 12.653], [5.551, 1.684, 12.864], [3.189, 6.696, 12.651], [1.356, 14.296, 12.998], [4.035, 19.311, 12.841], [1.578, 4.295, 12.702], [4.711, 9.277, 12.934], [4.224, 14.346, 12.701], [1.091, 19.334, 12.936], [4.448, 4.242, 12.998], [1.769, 9.259, 12.842], [3.089, 11.712, 12.82], [5.528, 16.813, 12.77], [2.715, 1.657, 12.819], [6.084, 6.759, 12.769], [5.384, 13.412, 13.998], [2.509, 18.244, 13.887], [6.228, 3.352, 14.0], [3.293, 8.188, 13.887], [5.315, 19.414, 15.054], [5.271, 15.28, 15.024], [4.92, 11.4, 15.062], [4.776, 7.267, 15.004], [4.982, 23.357, 15.353], [8.201, 19.544, 15.205], [8.197, 15.283, 15.12], [7.824, 11.343, 15.112], [7.737, 7.268, 14.982], [8.03, 23.397, 15.052], [6.689, 21.455, 15.062], [6.83, 17.321, 15.003], [6.628, 13.301, 15.354], [6.297, 9.36, 15.053], [6.339, 5.226, 15.022], [3.782, 21.398, 15.11], [3.871, 17.323, 14.984], [3.578, 13.344, 15.051], [3.41, 9.49, 15.203], [3.414, 5.228, 15.119], [5.125, 21.361, 17.126], [5.189, 17.362, 17.046], [5.11, 13.351, 17.161], [4.994, 9.324, 17.058], [5.002, 5.333, 17.084], [8.015, 21.427, 17.114], [8.08, 17.366, 17.06], [8.044, 13.348, 17.16], [7.871, 9.311, 17.072], [7.897, 5.31, 17.058], [6.616, 19.379, 17.056], [6.609, 15.388, 17.084], [6.485, 11.306, 17.127], [6.421, 7.307, 17.045], [6.502, 23.406, 17.16], [3.739, 19.366, 17.072], [3.714, 15.366, 17.058], [3.597, 11.372, 17.114], [3.529, 7.312, 17.06], [3.569, 23.401, 17.162], [5.079, 19.382, 19.084], [5.079, 15.361, 19.084], [5.079, 11.339, 19.084], [5.079, 7.317, 19.084], [5.079, 23.404, 19.084], [7.981, 19.382, 19.084], [7.981, 15.361, 19.084], [7.981, 11.339, 19.084], [7.981, 7.317, 19.084], [7.981, 23.404, 19.084], [6.53, 21.393, 19.084], [6.53, 17.372, 19.084], [6.53, 13.35, 19.084], [6.53, 9.328, 19.084], [6.53, 5.306, 19.084], [3.628, 21.393, 19.084], [3.628, 17.372, 19.084], [3.628, 13.35, 19.084], [3.628, 9.328, 19.084], [3.628, 5.306, 19.084], [5.079, 21.393, 21.166], [5.079, 17.372, 21.166], [5.079, 13.35, 21.166], [5.079, 9.328, 21.166], [5.079, 5.306, 21.166], [7.981, 21.393, 21.166], [7.981, 17.372, 21.166], [7.981, 13.35, 21.166], [7.981, 9.328, 21.166], [7.981, 5.306, 21.166], [6.53, 19.382, 21.166], [6.53, 15.361, 21.166], [6.53, 11.339, 21.166], [6.53, 7.317, 21.166], [6.53, 23.404, 21.166], [3.628, 19.382, 21.166], [3.628, 15.361, 21.166], [3.628, 11.339, 21.166], [3.628, 7.317, 21.166], [3.628, 23.404, 21.166]]}, "structure_relaxed_by_DFT": {"cell_angstrom": [[5.805, 0.0, 0.0], [0.0, 20.109, 0.0], [0.0, 0.0, 26.666]], "elements": ["Ti", "Ti", "Ti", "Ti", "Ti", "Ti", "Ti", "Ti", "Ti", "Ti", "Ti", "Ti", "Al", "Al", "Al", "Al", "N", "N", "N", "N", "Ti", "Ti", "Ti", "Ti", "Ti", "Ti", "Ti", "Ti", "Ti", "Ti", "Ti", "Ti", "Al", "Al", "Al", "Al", "N", "N", "N", "N", "Ti", "Ti", "Ti", "Ti", "Ti", "Ti", "Ti", "Ti", "Ti", "Ti", "Ti", "Ti", "Al", "Al", "Al", "Al", "N", "N", "N", "N", "Ti", "Ti", "Ti", "Ti", "Ti", "Ti", "Ti", "Ti", "Ti", "Ti", "Ti", "Ti", "Al", "Al", "Al", "Al", "N", "N", "N", "N", "Cr", "Cr", "Cr", "Cr", "Cr", "Cr", "Cr", "Cr", "Cr", "Cr", "Cr", "Cr", "Cr", "Cr", "Cr", "Cr", "Cr", "Cr", "Cr", "Cr", "Cr", "Cr", "Cr", "Cr", "Cr", "Cr", "Cr", "Cr", "Cr", "Cr", "Cr", "Cr", "Cr", "Cr", "Cr", "Cr", "Cr", "Cr", "Cr", "Cr", "Cr", "Cr", "Cr", "Cr", "Cr", "Cr", "Cr", "Cr", "Cr", "Cr", "Cr", "Cr", "Cr", "Cr", "Cr", "Cr", "Cr", "Cr", "Cr", "Cr", "Cr", "Cr", "Cr", "Cr", "Cr", "Cr", "Cr", "Cr", "Cr", "Cr", "Cr", "Cr", "Cr", "Cr", "Cr", "Cr", "Cr", "Cr", "Cr", "Cr"], "positions_angstrom": [[5.802, 11.725, 5.724], [2.899, 16.752, 5.724], [5.802, 1.67, 5.724], [2.899, 6.698, 5.724], [1.448, 14.24, 5.719], [4.351, 19.267, 5.719], [1.448, 4.186, 5.719], [4.351, 9.213, 5.719], [4.349, 14.24, 5.721], [1.447, 19.267, 5.721], [4.349, 4.186, 5.721], [1.447, 9.213, 5.721], [2.9, 11.726, 5.5], [5.802, 16.753, 5.5], [2.9, 1.672, 5.5], [5.802, 6.699, 5.5], [5.803, 13.405, 6.836], [2.901, 18.432, 6.836], [5.803, 3.35, 6.836], [2.901, 8.377, 6.836], [2.902, 10.059, 8.025], [5.804, 15.086, 8.025], [2.902, 0.004, 8.025], [5.804, 5.032, 8.025], [4.348, 12.564, 8.024], [1.446, 17.591, 8.024], [4.348, 2.51, 8.024], [1.446, 7.537, 8.024], [1.455, 12.564, 8.024], [4.358, 17.591, 8.024], [1.455, 2.509, 8.024], [4.358, 7.536, 8.024], [5.804, 10.053, 7.974], [2.901, 15.08, 7.974], [5.804, 20.108, 7.974], [2.901, 5.026, 7.974], [2.902, 11.73, 9.207], [0.0, 16.757, 9.207], [2.902, 1.676, 9.207], [0.0, 6.703, 9.207], [2.83, 13.406, 10.366], [-0.13, 18.433, 10.427], [2.973, 3.354, 10.365], [0.129, 8.38, 10.428], [1.51, 10.904, 10.382], [4.161, 15.981, 10.3], [1.419, 0.831, 10.475], [4.549, 5.822, 10.472], [4.386, 10.885, 10.476], [1.253, 15.872, 10.472], [4.296, 0.85, 10.382], [1.642, 5.93, 10.3], [-0.04, 13.384, 10.369], [2.783, 18.446, 10.381], [0.039, 3.331, 10.368], [3.022, 8.392, 10.381], [6.008, 10.077, 11.616], [2.731, 15.053, 11.578], [5.6, 20.13, 11.615], [3.075, 4.999, 11.578], [6.088, 11.755, 12.838], [2.649, 16.733, 12.716], [5.52, 1.699, 12.837], [3.153, 6.68, 12.716], [1.472, 14.189, 12.966], [4.015, 19.338, 12.792], [1.468, 4.258, 12.538], [4.734, 9.304, 12.912], [4.336, 14.314, 12.538], [1.071, 19.356, 12.91], [4.331, 4.134, 12.967], [1.787, 9.286, 12.793], [3.111, 11.737, 12.819], [5.534, 16.801, 12.769], [2.691, 1.681, 12.82], [6.073, 6.747, 12.769], [5.363, 13.459, 13.968], [2.492, 18.31, 13.882], [6.246, 3.403, 13.967], [3.31, 8.256, 13.882], [5.28, 19.536, 15.164], [5.186, 15.385, 15.045], [4.941, 11.468, 15.141], [4.849, 7.413, 15.095], [5.046, 23.45, 15.395], [8.177, 19.628, 15.267], [8.079, 15.399, 15.216], [7.842, 11.45, 15.158], [7.806, 7.44, 15.121], [8.049, 23.474, 15.12], [6.668, 21.522, 15.139], [6.76, 17.468, 15.095], [6.563, 13.395, 15.395], [6.328, 9.481, 15.164], [6.424, 5.331, 15.045], [3.767, 21.505, 15.157], [3.803, 17.495, 15.121], [3.561, 13.419, 15.12], [3.432, 9.573, 15.266], [3.531, 5.344, 15.216], [5.122, 21.486, 17.316], [5.166, 17.471, 17.236], [5.083, 13.458, 17.32], [4.999, 9.44, 17.268], [5.03, 5.42, 17.279], [8.025, 21.52, 17.298], [8.062, 17.484, 17.275], [8.009, 13.449, 17.337], [7.896, 9.434, 17.284], [7.918, 5.414, 17.25], [6.61, 19.494, 17.268], [6.579, 15.475, 17.279], [6.488, 11.431, 17.316], [6.443, 7.417, 17.236], [6.527, 23.513, 17.32], [3.714, 19.489, 17.284], [3.691, 15.469, 17.251], [3.585, 11.465, 17.298], [3.548, 7.43, 17.275], [3.6, 23.504, 17.337], [5.079, 19.491, 19.394], [5.079, 15.469, 19.394], [5.079, 11.447, 19.394], [5.079, 7.426, 19.394], [5.079, 23.512, 19.394], [7.982, 19.491, 19.394], [7.982, 15.469, 19.394], [7.982, 11.447, 19.394], [7.982, 7.426, 19.394], [7.982, 23.512, 19.394], [6.53, 21.502, 19.394], [6.53, 17.48, 19.394], [6.53, 13.458, 19.394], [6.53, 9.436, 19.394], [6.53, 5.415, 19.394], [3.628, 21.502, 19.394], [3.628, 17.48, 19.394], [3.628, 13.458, 19.394], [3.628, 9.436, 19.394], [3.628, 5.415, 19.394], [5.079, 21.502, 21.476], [5.079, 17.48, 21.476], [5.079, 13.458, 21.476], [5.079, 9.436, 21.476], [5.079, 5.415, 21.476], [7.982, 21.502, 21.476], [7.982, 17.48, 21.476], [7.982, 13.458, 21.476], [7.982, 9.436, 21.476], [7.982, 5.415, 21.476], [6.53, 19.491, 21.476], [6.53, 15.469, 21.476], [6.53, 11.447, 21.476], [6.53, 7.426, 21.476], [6.53, 23.512, 21.476], [3.628, 19.491, 21.476], [3.628, 15.469, 21.476], [3.628, 11.447, 21.476], [3.628, 7.426, 21.476], [3.628, 23.512, 21.476]]}, "notes_on_the_results": {"warnings": ["Some of the ceramic's atoms have moments in the joined cell, so its bare slab was relaxed with spin too, from those moments. That lowered it by 0.20 J/m², with moments that ended at up to 0.52 μB. The work to part allows for this, though only roughly, since the two cells' moments needn't be arranged alike. The ceramic's surface energy doesn't.", "The ceramic's top, from which the height is taken, is at its highest N, and 0.31 Å above the bare face's. Of the atoms in its outer 1 Å, 4 of 4 N have risen by 0.23 to 0.32 Å, 2 of 12 Ti have risen by 0.13 Å, 1 of 4 Al has risen by 0.10 Å and 4 of 12 Ti have sunk by 0.12 to 0.30 Å. The rest have kept their heights within 0.1 Å."]}, "run_times": ["search of a film's placings with PET-MAD (160 atoms): 286 s on 16 vCPUs (AMD EPYC).", "r²SCAN+rVV10 relaxation of a slab in our DFT code, 2 runs (160 atoms): 1,421 to 4,693 s each on 60 vCPUs (AMD EPYC, Intel Xeon).", "r²SCAN+rVV10 relaxation of a slab in our DFT code, 6 runs (80 atoms): 88 to 2,942 s each on 16 vCPUs (AMD EPYC, Intel Xeon)."]}